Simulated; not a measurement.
{"formula": "Ba2RuNbO6", "space_group": "Fm-3m", "property": "plasma frequency and Fermi velocity", "method": {"name": "r²SCAN", "program": "The DFT code and BoltzTraP2 26.3.1", "known_error": "In our tests on 28 metals, its plasma frequencies missed the measured ones by 13% in the median and were mostly too high, most of all in the magnets Fe and FeSn, at 1.7 and 2.6 times the measured."}, "notes": ["BoltzTraP2 interpolated the bands from 145 irreducible k-points. The sums over the Fermi surface are at 300 K, without spin–orbit coupling. The plasma frequency is Drude's, unscreened. All electrons are taken to have one mean free path λ, which isn't calculated. Correlations that make electrons heavier are left out.", "These are the figures of the magnetic order that is given, and can change much with that order.", "The remaining notes are on the crystal's structure and ground state.", "Without a U, r²SCAN can turn an insulating oxide or halide with moments into a metal.", "r²SCAN can give a metal moments that are too large, or that the real one lacks, and can choose the wrong order."], "caution": "The crystal's structure or ground state is in some doubt; see the notes after the results.", "structure": {"cell": {"a": 8.103}, "sites": [["Ba", "8c", 0.25, 0.25, 0.25], ["Ru", "4a", 0, 0, 0], ["Nb", "4b", 0.5, 0.5, 0.5], ["O", "24e", 0.2532, 0, 0]], "relaxed_in": "r²SCAN", "starting_structure": "a calculated one from the Alexandria database"}, "values": {"plasma_frequency_eV": 2.17, "rms_fermi_velocity_1e5_m_per_s": 2.61, "resistivity_times_mean_free_path_1e-16_ohm_m2": 29.0, "spin_polarisation_of_current_percent": -100}, "ground_state": {"method": "r²SCAN", "program": "dft", "energy_above_hull_meV_per_atom": 11, "magnetic_order": "ferromagnetic"}, "notes_on_the_results": {"notes": ["The mean plasma frequency is 0.00 eV for the majority spin and 2.17 eV for the minority spin, which add in squares. In these sums the two spins have 0.00 and 0.35 states per eV and atom. With one relaxation time, the current's spin polarisation is 100%, in favour of the minority spin.", "The remaining notes are on the crystal's structure and ground state.", "The Ru ions lie on a symmetry axis and, by a rough count from the net moment, may have their d level partly filled. Uniform strains that split it led to no clearly lower state, but no run started from a Jahn–Teller distortion that alternates from ion to ion. So r²SCAN could have missed a gap that needs such a distortion, or an order of the orbitals or charges.", "The ground state leaves out spin–orbit coupling, which is strong on Ru, and can change or remove the moments, and with them the order and any gap."]}, "run_times": {"this_property": ["r²SCAN single point with band energies, 5 runs (10 atoms, 1,024 k-points, spin-polarised): from 9 s (bands at 29 k-points) to 25 s (bands at 320 k-points) on 16 vCPUs (AMD EPYC), summing to 76 s.", "BoltzTraP2, band interpolation and Boltzmann transport, 3 runs (10 atoms, 5 bands): from 3 s (29 irreducible k-points) to 4 s (145 irreducible k-points) on 4 vCPUs (AMD EPYC), summing to 11 s.", "Together these used 21 vCPU-minutes."]}}